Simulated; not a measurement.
{"formula": "CdZnSe2", "space_group": "R3m", "property": "surface energy and band edges", "of": {"face": "(0 1 -1 5)", "terminations": ["Zn, with Se at 0.42 Å beneath it as cut", "Se, with Cd at 0.22 Å beneath it as cut"]}, "method": {"name": "r²SCAN+rVV10 on a slab", "program": "dft"}, "notes": ["The cut breaks 5.3 Cd–Se (2.60 to 2.63 Å) and 2.7 Zn–Se (2.50 Å) bonds per nm², for the two new faces together.", "The slab's two sides differ, so its energy and stress are their means, and any pair of numbers is in the order of the terminations.", "The slab is bare and stoichiometric. A learned potential (PET-OMat) chose its cut.", "The remaining notes are on the crystal's structure and ground state.", "The gap in r²SCAN+rVV10 is typically 20 to 30% too narrow, by our tests."], "caution": "Some of these results are doubtful; see the notes after them.", "structure": {"cell": {"a": 4.135, "c": 20.51}, "sites": [["Cd", "3a", 0, 0, 0], ["Zn", "3a", 0, 0, 0.4974], ["Se", "3a", 0, 0, 0.1282], ["Se", "3a", 0, 0, 0.6161]], "relaxed_in": "r²SCAN+rVV10", "starting_structure": "a calculated one from the Materials Project", "slab": {"atoms": 32, "thickness_A": 21.6, "surface_cell": {"a": 4.14, "b": 9.31, "gamma": 77.2}}}, "values": {"mean_surface_energy_J_per_m2": null, "ionisation_energy_eV": null, "electron_affinity_eV": null}, "ground_state": {"method": "r²SCAN+rVV10", "program": "dft", "energy_above_hull_meV_per_atom": 27, "magnetic_order": "none"}, "notes_on_the_results": {"notes": ["As cut, the slab seems to have an electric field inside, from a polar cut or from charge that passes between its sides, and it wasn't relaxed. Another termination of this face needn't have one. Such a field tilts a slab's levels, and makes its energy depend on its thickness. So its figures are unreliable, and none is given as a value.", "The remaining notes are on the crystal's structure and ground state.", "Another structure of this formula, one built by analogy in space group I-42d, lies 23 meV per atom below the crystal."], "on_the_method": {"known_error": "None applies, since it gives no value."}}, "run_times": {"this_property": ["The learned potential PET-OMat, first guess at the structure, which DFT may not use (4 atoms): 12 s on 4 vCPUs (AMD EPYC).", "The learned potential PET-OMat, screening and relaxations of candidate slabs, 5 runs (at most 128 atoms): from 40 s to 3.3 min (both of those: 1 face) on 16 vCPUs (AMD EPYC), summing to 8.5 min.", "r²SCAN+rVV10 relaxation in a fixed cell, 2 runs (9 k-points, cell with vacuum, 4 steps): 26 s (28 atoms) and 39 s (40 atoms) on 16 vCPUs (AMD EPYC).", "r²SCAN+rVV10 single point, 10 runs (cell with vacuum): from 15 s (28 atoms, 9 k-points) to 2.0 min (40 atoms, 56 k-points) on 16 vCPUs (AMD EPYC), summing to 9.0 min.", "r²SCAN+rVV10 single point, 8 runs: from 9 s (4 atoms, 108 k-points) to 1.9 min (4 atoms, 2,072 k-points) on 4 vCPUs (AMD EPYC), summing to 5.4 min.", "r²SCAN+rVV10 single point with band energies (40 atoms, 9 k-points, bands at 20 k-points, cell with vacuum): 63 s on 16 vCPUs (AMD EPYC).", "r²SCAN+rVV10 single point with band energies, 2 runs (4 atoms, bands at 1 k-point): 6 s (64 k-points) and 9 s (196 k-points) on 4 vCPUs (AMD EPYC).", "HSE06 single point (4 atoms, 196 k-points): 8 s on 16 vCPUs (AMD EPYC).", "HSE06 single point (28 atoms, 4 k-points, cell with vacuum): 48 s on 16 vCPUs (AMD EPYC).", "Together these used 5.9 vCPU-hours.", "These runs were for 6 cuts of its faces together."]}}